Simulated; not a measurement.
{"formula": "Li14P2O3N6", "space_group": "P-3", "property": "refractive index and optical absorption", "method": {"name": "r²SCAN by independent particles, moved to HSE06's gap, without excitons, local fields, phonons or spin–orbit coupling", "program": "dft", "known_error": "In our tests on 54 crystals with direct gaps over 1.2 eV, it missed the refractive index measured below the gap by 3% on average, while Abbe numbers were about a quarter too high, and absorption near the edge was often only half the measured."}, "notes": ["The remaining notes are on the crystal's structure and ground state.", "The gap in r²SCAN is typically 20 to 30% too narrow, by our tests."], "structure": {"cell": {"a": 5.633, "c": 7.966}, "sites": [["Li", "2c", 0, 0, 0.2503], ["Li", "6g", 0.0452, 0.3526, 0.0893], ["Li", "6g", 0.0809, 0.7035, 0.4087], ["P", "2d", "1/3", "2/3", 0.7274], ["O", "1a", 0, 0, 0], ["O", "2d", "1/3", "2/3", 0.9472], ["N", "6g", 0.0698, 0.694, 0.6748]], "relaxed_in": "r²SCAN", "starting_structure": "a calculated one from the Materials Project"}, "values": {"refractive_index_at_long_wavelengths": 1.84, "electronic_permittivity": 3.4, "refractive_index_at_589_nm": 1.88, "refractive_index_at_589_nm_by_polarisation": {"across c": 1.91, "along c": 1.81}, "birefringence_at_long_wavelengths": 0.084, "birefringence_at_589_nm": 0.095, "abbe_number": 35, "onset_of_direct_absorption_at_1_per_μm_eV": 5.34, "onset_above_band_gap_eV": 0.15, "onset_of_direct_absorption_at_10_per_μm_eV": 5.6, "direct_absorption_at_589_nm_per_μm": 0, "efficiency_of_an_ideal_solar_cell_0.5_μm_thick_by_direct_absorption_percent": 0.0}, "ground_state": {"method": "r²SCAN", "program": "dft", "energy_above_hull_meV_per_atom": 0, "magnetic_order": "none"}, "notes_on_the_results": {"notes": ["Every transition is moved up by 0.72 eV, which makes the least direct gap 5.33 eV, as in HSE06. The band gap in HSE06 is 5.19 eV, and without phonons nothing is absorbed between the two.", "The transition across r²SCAN's least direct gap, at M, is allowed: its Kane energy 2|p|²/m is 1.08 eV, as a mean over polarisations (1.6 across c and 0.04 along c).", "Some polarisation reaches 1 per μm at 5.33 eV, and at 5.76 eV all of them do, a spread of 0.43 eV. By axis, it is first reached at 5.33 eV across c and 5.76 eV along c.", "Up to 12 eV, the mean ε₂, smoothed, has peaks of 4.0 at 6.5 eV, 3.7 at 8.3 eV, 3.1 at 9.3 eV and 3.7 at 11.0 eV.", "The onsets share the error of HSE06's gap. In our tests on crystals other than halides to which it gave 4 to 6 eV, HSE06 missed 14 measured band gaps by 0.4 eV on average, nearly always too narrow, and 28 edges of absorption by as much, either way."]}, "run_times": {"this_property": ["HSE06 single point with band energies (25 atoms, 24 k-points, bands at 2 k-points): 17 s on 16 vCPUs (AMD EPYC).", "r²SCAN single point with independent-particle optics, 2 runs (25 atoms, 81 k-points): 12 s (1 k-point for the optics, 40 empty bands) and 3.7 min (57 empty bands) on 4 vCPUs (AMD EPYC).", "Together these used 20 vCPU-minutes."]}}